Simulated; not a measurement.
{"formula": "Ti2C", "space_group": "Pnma", "property": "orbital make-up of the electronic states", "method": {"name": "r²SCAN, with Löwdin's projections of the states", "program": "our DFT code", "known_error": "In our tests on 61 crystals, our DFT code and VASP agreed within 0.05 eV on a centre and 1 point on a share nine times in ten, but another choice of orbitals often changes a share by 10 to 60% of itself, and typically moves a centre by 0.1 eV, or by 0.3 for an early metal's d and 0.7 for a metal's p."}, "notes": ["Our DFT code projects the states on free atoms' orbitals, made orthogonal by Löwdin's method, and our own script averages over energy, so counts and shares are approximate.", "A shell's centre is the mean energy of the middle 80% of its filled states, over all its element's atoms, and its marks are the means around their 10% and 90% points. Its count includes its share of the bonds, so a formally empty shell has one too.", "Energies are from the Fermi level, and states are counted down to −17 eV. A shell may have gaps between its marks, so its centre is a mean and needn't be a level. Weight in a distant band can pull a mark far out, and the centre too.", "Densities of states are of both spins, and are converged to about 5%, except beside narrow peaks and in dips. Those at the Fermi level are averaged over about 0.1 eV, so beside a steep edge they take in its tail.", "The rest of the states lies in shells that aren't named, such as most elements' outer s, or in no orbital, as between the atoms. Most metals' empty p shells aren't projected on, so their neighbours' counts and shares take in part of that weight."], "caution": "The crystal's structure or ground state is in some doubt; see the notes after the results.", "structure": {"cell": {"a": 10.123, "b": 3.132, "c": 5.014}, "sites": [["Ti", "4c", 0.0204, 0.25, 0.2405], ["Ti", "4c", 0.2268, 0.25, 0.8519], ["C", "4c", 0.3714, 0.25, 0.552]], "relaxed_in": "r²SCAN", "starting_structure": "a calculated one from the Alexandria database"}, "values": {"filled_shells": {"Ti 3d": {"electrons_per_atom": 2.8, "centre_eV": -1.93, "lower_mark_eV": -5.9, "upper_mark_eV": -0.4}, "C 2p": {"electrons_per_atom": 3.4, "centre_eV": -3.45, "lower_mark_eV": -4.8, "upper_mark_eV": -2.3}}, "states_at_the_fermi_level_per_eV_per_atom": 0.67, "mean_states_per_eV_per_atom_in_ranges_from_the_fermi_level": {"−1.5 to 0 eV": 0.83, "−0.3 to 0 eV": 0.55, "0 to 0.3 eV": 0.71, "0 to 1.5 eV": 0.62}, "shares_at_the_fermi_level_percent": {"Ti 3d": 90, "C 2p": 3, "the rest": 7}, "states_at_the_fermi_level_per_eV_per_atom_of_its_element": {"Ti 3d": 0.91, "C 2p": 0.058}}, "ground_state": {"method": "r²SCAN", "program": "our DFT code", "energy_above_hull_meV_per_atom": 26, "magnetic_order": "none"}, "repeats": [{"of": "the analysis of the shells", "report": ["Our own script projected VASP's r²SCAN states of our DFT code's structure on free atoms' orbitals, made orthogonal by Löwdin's method, so counts and shares are approximate.", "Filled states per atom, of the shells that this analysis covers, with their centre, and in brackets their mean energies around the 10% and the 90% mark: Ti 3d, 2.8 electrons at −1.93 eV (−5.90 to −0.36); C 2p, 3.4 electrons at −3.45 eV (−4.77 to −2.28).", "Energies are from the Fermi level, and states are counted down to −17 eV. A shell may have gaps between its marks, and a little weight in a distant band can pull either one far out."]}, {"of": "the analysis of the Fermi level", "report": ["Our own script projected VASP's r²SCAN states of our DFT code's structure on free atoms' orbitals, made orthogonal by Löwdin's method, so counts and shares are approximate.", "States at the Fermi level, per eV and per atom of each element: Ti 3d 0.911 and C 2p 0.058. So the states there are 90% Ti 3d, 3% C 2p and 7% in other orbitals.", "All the states, of both spins, per eV and atom: 0.676 at the Fermi level. Below it they average 0.553 over 0.3 eV and 0.827 over 1.5 eV, and above it 0.711 and 0.619.", "Within 1.5 eV of the Fermi level, and averaged over about 0.1 eV, that density is highest (1.25) at −0.75 eV, and stays above half of that from −1.33 to −0.38 eV. It is lowest (0.28) at the lower end of that range."]}], "notes_on_the_results": {"notes": ["Within 1.5 eV of the Fermi level the density of states, per eV and atom and averaged over about 0.1 eV, is highest (1.26) at −0.75 eV. It stays above half of that from −1.33 to −0.38 eV. Within 1.5 eV of the Fermi level it is lowest (0.28) at the lower end of that range.", "The remaining notes are on the crystal's structure and ground state.", "Another structure of this formula, one from the Materials Project in space group Fd-3m, lies 21 meV per atom below the crystal."]}, "run_times": {"this_property": ["Our DFT code, r²SCAN single point with density of states (12 atoms, 308 k-points, 1,911-point k-mesh for the density of states): 22 s on 16 vCPUs (AMD EPYC)."]}}